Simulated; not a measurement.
{"formula": "BaAg2GeS4", "space_group": "I-42m", "property": "piezoelectric response", "method": {"name": "r²SCAN, from the Berry phases and stresses of strained cells, the Born charges and the vibrations at Γ, at 0 K", "program": "dft", "known_error": "In our tests of r²SCAN on three crystals like wurtzite, d₃₃ was 2 to 20% from the measured one, and a soft crystal's coefficients, or those whose electrons' and atoms' parts largely cancel, can be much further off."}, "notes": ["The remaining notes are on the crystal's structure and ground state.", "r²SCAN puts Cu's and Ag's filled d levels too high, so such a compound's gap is typically 0.6 to 1.1 eV too narrow, and can close."], "values": {"largest_longitudinal_e_C_per_m2": null, "largest_longitudinal_d_pC_per_N": null, "largest_shear_d_pC_per_N": null, "size_of_hydrostatic_d_pC_per_N": null, "largest_longitudinal_g_mV_m_per_N": null, "largest_thickness_coupling_k2_percent": null, "largest_shear_thickness_coupling_k2_percent": null, "largest_clamped_film_e31f_C_per_m2": null, "largest_harvesting_figure_GPa": null, "e_C_per_m2": null, "d_pC_per_N": null}, "structure": {"cell": {"a": 6.829, "c": 8.135}, "sites": [["Ag", "4d", 0, 0.5, 0.25], ["Ba", "2a", 0, 0, 0], ["Ge", "2b", 0, 0, 0.5], ["S", "8i", 0.1889, 0.1889, 0.3447]], "relaxed_in": "r²SCAN", "starting_structure": "a measured one from the Crystallography Open Database"}, "ground_state": {"method": "r²SCAN", "program": "dft", "energy_above_hull_meV_per_atom": 0, "magnetic_order": "none"}, "notes_on_the_results": {"notes": ["No reliable coefficients were found. The lowest vibration at Γ has a frequency of 12i cm⁻¹, which is within its error of zero, so the calculation can't tell whether the crystal would distort. That vibration's kinetic energy is 100% Ag."]}, "run_times": {"this_property": ["r²SCAN DFPT Γ-point phonons, permittivity and Born charges with their ground state (8 atoms, 5×5×5 k-mesh, 6×6×6 k-mesh for the field's response in a reduced basis): 4.2 min on 16 vCPUs (Intel Xeon)."]}}